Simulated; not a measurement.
{"formula": "AgSO3F", "space_group": "P2_1", "property": "refractive index and optical absorption", "method": {"name": "r²SCAN by independent particles, moved to HSE06's gap, without excitons, local fields, phonons or spin–orbit coupling", "program": "dft", "known_error": "In our tests on 54 crystals with direct gaps over 1.2 eV, it missed the refractive index measured below the gap by 3% on average, while Abbe numbers were about a quarter too high, and absorption near the edge was often only half the measured."}, "notes": ["The remaining notes are on the crystal's structure and ground state.", "r²SCAN puts Cu's and Ag's filled d levels too high, so such a compound's gap is typically 0.8 to 1.5 eV too narrow, and can close."], "values": {"refractive_index_at_long_wavelengths": 1.63, "electronic_permittivity": 2.66, "refractive_index_at_589_nm": 1.65, "refractive_index_at_589_nm_by_polarisation": {"nearly perpendicular to the ab plane": 1.62, "along b": 1.65, "at 6° from a": 1.67}, "birefringence_at_long_wavelengths": 0.047, "birefringence_at_589_nm": 0.049, "abbe_number": 64, "onset_of_direct_absorption_at_1_per_μm_eV": 5.47, "onset_above_band_gap_eV": 1.07, "onset_of_direct_absorption_at_10_per_μm_eV": 8.07, "direct_absorption_at_589_nm_per_μm": 0, "efficiency_of_an_ideal_solar_cell_0.5_μm_thick_by_direct_absorption_percent": 0.0}, "structure": {"cell": {"a": 5.402, "b": 8.205, "c": 7.57, "beta": 94.94}, "sites": [["Ag", "2a", 0.2074, 0, 0.1942], ["Ag", "2a", 0.2076, 0.5253, 0.2227], ["S", "2a", 0.2742, 0.2844, 0.6511], ["S", "2a", 0.3231, 0.7619, 0.8228], ["O", "2a", 0.0593, 0.2676, 0.7523], ["O", "2a", 0.2156, 0.6151, 0.8896], ["O", "2a", 0.2201, 0.9144, 0.8791], ["O", "2a", 0.2632, 0.4164, 0.5261], ["O", "2a", 0.4067, 0.2599, 0.1705], ["O", "2a", 0.488, 0.7646, 0.2457], ["F", "2a", 0.2396, 0.7582, 0.6177], ["F", "2a", 0.2587, 0.1233, 0.5315]], "relaxed_in": "r²SCAN", "starting_structure": "a calculated one from the Materials Project"}, "ground_state": {"method": "r²SCAN", "program": "dft", "energy_above_hull_meV_per_atom": 0, "magnetic_order": "none"}, "notes_on_the_results": {"notes": ["Every transition is moved up by 1.48 eV, which makes the least direct gap 4.56 eV, as in HSE06. The band gap in HSE06 is 4.39 eV, and without phonons nothing is absorbed between the two.", "The transition across r²SCAN's least direct gap, at Γ, is forbidden or nearly so: its Kane energy 2|p|²/m is under 0.01 eV. No transition at that point up to 3.0 eV higher has a mean Kane energy of 1 eV.", "Direct absorption that is under 1 per μm, but can still matter in a thick piece, begins at the least direct gap of 4.56 eV.", "Some polarisation reaches 1 per μm at 5.30 eV, and at 5.63 eV all of them do, a spread of 0.33 eV. The first polarisation lies along b and the last perpendicular to the ab plane, 90° apart.", "Up to 12 eV, the mean ε₂, smoothed, has peaks of 2.3 at 9.1 eV and 3.1 at 11.3 eV.", "The onsets share the error of HSE06's gap. In our tests on crystals other than halides to which it gave 4 to 6 eV, HSE06 missed 14 measured band gaps by 0.4 eV on average, nearly always too narrow, and 28 edges of absorption by as much, either way."]}, "run_times": {"this_property": ["HSE06 single point with band energies (24 atoms, 36 k-points, bands at 7 k-points): 45 s on 16 vCPUs (AMD EPYC).", "r²SCAN single point with independent-particle optics, 2 runs (24 atoms, 48 k-points): 52 s (1 k-point for the optics, 38 empty bands) and 11 min (72 empty bands) on 4 vCPUs (AMD EPYC).", "Together these used 61 vCPU-minutes."]}}